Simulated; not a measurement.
{"formula": "ErMoO4Cl", "space_group": "C2/m", "property": "point defect", "of": {"defect": "O vacancy", "site": ["O", "4i", 0.4569, 0, 0.1989]}, "method": {"name": "HSE06 supercell at one k-point, with the atoms held where r²SCAN left them after a search in PBEsol, and corrected for its size", "program": "VASP 6.6.1, with our DFT code for the band gap and the permittivities, and pydefect 0.10.1 for the correction", "known_error": "Seven anion vacancies' levels were 0.5 eV from measured ones on average."}, "notes": ["Only the nearest neighbours are listed, so longer bonds may be left out.", "In such a compound of Mo, HSE06's gap may be too wide as well as too narrow, and the levels' depths err with it.", "The remaining notes are on the crystal's structure and ground state.", "Er is calculated as trivalent, with its 4f electrons held in the core, so their moment and levels are left out. Its PAW file is pslibrary's, regenerated with an added f projector that was set by agreement with VASP.", "The gap in r²SCAN is usually too narrow, but the 4f levels that are left out, above all Pr's and Tb's, can really lie inside a wide gap, and make the real one narrower still."], "caution": "Some of these results are doubtful; see the notes after them.", "structure": {"cell": {"a": 10.157, "b": 7.162, "c": 6.785, "beta": 107.41}, "sites": [["Er", "4i", 0.2229, 0, 0.1105], ["Mo", "4i", 0.3626, 0, 0.7314], ["O", "4i", 0.2954, 0, 0.4636], ["O", "4i", 0.4569, 0, 0.1989], ["O", "8j", 0.2006, 0.309, 0.1534], ["Cl", "4i", 0.0093, 0, 0.7645]], "relaxed_in": "r²SCAN", "starting_structure": "a calculated one from the Materials Project"}, "values": {"host_band_gap_eV": 3.76, "stable_charges": [2, 1, 0], "further_charges_may_be_stable": true, "transition_levels": [{"charges": "+2/+1", "above_valence_band_eV": 2.22, "below_conduction_band_eV": 1.54}, {"charges": "+1/0", "above_valence_band_eV": 3.28, "below_conduction_band_eV": 0.47}]}, "ground_state": {"method": "r²SCAN", "program": "our DFT code", "energy_above_hull_meV_per_atom": 0, "magnetic_order_without_4f_moments": "none"}, "notes_on_the_results": {"notes": ["Charges from +2 to 0 were calculated, in a supercell of 56 atoms whose images lie 9.9 Å apart. There, at one mean-value k-point, away from Γ, VASP relaxed eight defect structures with PBEsol, and then, with r²SCAN, the best at each charge that the defect held. A relaxation stops, often at its first step in the second functional, once it is predicted to gain under 4 meV more in the first or 8 meV in the second, and that gain is counted. One that runs out of steps may have up to 50 meV left. The size correction (after Kumagai and Oba) uses a static permittivity of 8.2 to 10.2 by axis. Of three sites it is on the one that is lowest at a charge of +2, by 0.09 and 0.75 eV in PBEsol. Its other charges were started only there, and on another site its levels may differ.", "VASP then ran HSE06 on three of the defect's structures and on the perfect cell, with the atoms held. Those are the states that were stable in r²SCAN or might become so, and the hybrid hasn't tested any other charge. The valence-band top is the perfect cell's highest level, moved by r²SCAN's step from its k-point to the true top, and the gap of 3.8 eV is HSE06's by our DFT code. The 4f electrons of Er are held in the core, so any band edge, level or trapping that they would bring is left out.", "As the Fermi level rises through the gap, the defect's charge goes from +2 to +1, then 0. (+2/+1) lies 2.22 eV above the valence-band top and 1.54 eV below the conduction-band bottom. (+1/0) lies 3.28 eV above the valence-band top and 0.47 eV below the conduction-band bottom. No negative state was found to be stable in the gap.", "Counting from the valence-band top, the study from r²SCAN's energies, in the same gap, has (+2/+1) at 2.38 eV; (+1/0) at 3.13 eV.", "At a charge of +2, one Cl atom nearby moves 2.0 Å towards the site, and then has 1 Mo at 2.45 Å, 2 O at 2.87 Å and 1 Er at 2.95 Å, while one other Cl atom moves 2.0 Å towards the site. At a charge of +1, with one unpaired electron and 82% of the atoms' spin on one Mo, one Cl atom nearby moves 1.9 Å towards the site, and then has 1 Mo at 2.45 Å, 2 O at 2.86 to 2.93 Å and 1 Er at 2.95 Å, while one other Cl atom moves 1.9 Å towards the site. At a charge of 0, its nearest Mo (at first 1.75 Å away) moves about 0.1 Å outwards.", "No run was made at a negative charge, since the search stops where PBEsol shows no level of the defect's own for more electrons, so such a state isn't ruled out.", "The study in r²SCAN has these doubts, which the hybrid hasn't tested. With the Fermi level at the conduction-band bottom, Cl on O's site and a distant vacancy of Cl together cost 0.6 eV less, so there this vacancy may turn into such a pair."]}, "run_times": {"this_property": ["Our DFT code, r²SCAN single point (14 atoms, 48 k-points): 9 s on 4 vCPUs (AMD EPYC).", "Our DFT code, HSE06 single point with band energies (14 atoms, 48 k-points, bands at 5 k-points): 2.3 min on 16 vCPUs (AMD EPYC).", "Our DFT code, r²SCAN single point with band energies (14 atoms, 84 k-points, bands at 4 k-points): 12 s on 4 vCPUs (AMD EPYC).", "Our DFT code, r²SCAN DFPT Γ-point phonons, permittivity and Born charges with their ground state (14 atoms, 48 k-points): 4.8 min on 16 vCPUs (AMD EPYC).", "pydefect, finite-size charge corrections, 10 runs: 2 to 3 s each on 4 vCPUs, summing to 25 s.", "Its runs, timed or not, include those on the perfect crystal, and the semilocal search for the defect's structures."]}}